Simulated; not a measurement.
{"formula": "Na2PdO3", "space_group": "C2/m", "property": "surface energy and band edges", "of": {"face": "(1 3 1)", "termination": "O, with Na2PdO at 0.18 Å beneath it as cut"}, "method": {"name": "r²SCAN on a slab, with HSE06 for the band edges that are marked so", "program": "dft", "known_error": "In our tests on ten faces, ionisation energies were on average 0.4 eV off in HSE06 and 0.8 in r²SCAN, and up to 1.1 and 1.7 too low (MgO), and seven faces' affinities 0.3 and 0.4 eV off on average, and up to 0.9 and 1.2; the surface energy is untested."}, "notes": ["The band edges are the crystal's own, and leave out the face's states in the gap.", "The cut breaks 13.4 Na–O (2.24 to 2.42 Å) and 6.7 Pd–O (2.04 to 2.05 Å) bonds per nm², for the two new faces together.", "The slab is bare and stoichiometric. A learned potential (PET-OMat) chose its cut and starting positions, from which r²SCAN relaxed it, with its middle held. A reconstruction may have been missed.", "The remaining notes are on the crystal's structure and ground state.", "In our tests on compounds of Rh, Ir, Pd, Pt or Au with oxygen or a halogen, the gap in r²SCAN was typically 30 to 50% narrower than HSE06's, which may itself be too wide."], "values": {"surface_energy_J_per_m2": 1.04, "ionisation_energy_eV": 4.83, "electron_affinity_eV": 3.4, "ionisation_energy_hse06_eV": 5.79, "electron_affinity_hse06_eV": 3.04, "gap_at_face_eV": 0.5, "filled_surface_states_above_valence_top_eV": 0.36, "empty_surface_states_below_conduction_bottom_eV": 0.57, "tensile_surface_stress_averaged_over_directions_N_per_m": 0.8, "outer_atoms_move_out_from_slab_middle_A": {"O": -0.06}}, "structure": {"cell": {"a": 5.374, "b": 9.307, "c": 5.589, "beta": 108.99}, "sites": [["Na", "2a", 0, 0, 0], ["Na", "2d", 0, 0.5, 0.5], ["Na", "4g", 0, 0.3411, 0], ["Pd", "4h", 0, 0.167, 0.5], ["O", "4i", 0.2089, 0, 0.7098], ["O", "8j", 0.2478, 0.1817, 0.2905]], "relaxed_in": "r²SCAN", "starting_structure": "a calculated one from the Open Quantum Materials Database", "slab": {"atoms": 96, "thickness_A": 17.8, "surface_cell": {"a": 7.09, "b": 8.93, "gamma": 110.0}}}, "ground_state": {"method": "r²SCAN", "program": "dft", "energy_above_hull_meV_per_atom": 0, "magnetic_order": "none"}, "run_times": {"this_property": ["The learned potential PET-OMat, first guess at the structure, which DFT may not use (12 atoms): 9 s on 4 vCPUs (AMD EPYC).", "The learned potential PET-OMat, screening and relaxations of candidate slabs, 3 runs (at most 128 atoms): from 69 s (1 face) to 8.7 min (16 faces) on 16 vCPUs, summing to 11 min.", "r²SCAN relaxation in a fixed cell, 6 runs (cell with vacuum): from 23 s (60 atoms, 6 k-points, 5 steps) to 65 s (96 atoms, 12 k-points, 4 steps) on 16 vCPUs (AMD EPYC), summing to 4.0 min.", "r²SCAN single point, 10 runs: from 15 s (48 atoms, 6 k-points, cell with vacuum) to 62 s (72 atoms, 24 k-points, cell with vacuum) on 16 vCPUs (AMD EPYC), summing to 5.4 min.", "r²SCAN single point, 2 runs (12 atoms): 19 s (320 k-points) and 20 s (256 k-points) on 4 vCPUs (AMD EPYC).", "r²SCAN single point with band energies, 3 runs (cell with vacuum): from 72 s (96 atoms, 20 k-points, bands at 14 k-points) to 1.7 min (96 atoms, 16 k-points, bands at 20 k-points) on 16 vCPUs (AMD EPYC), summing to 4.5 min.", "r²SCAN single point with band energies, 2 runs (12 atoms, bands at 1 k-point): 7 s (63 k-points) and 9 s (5×5×5 k-mesh) on 4 vCPUs (AMD EPYC).", "HSE06 single point with band energies (12 atoms, 5×5×5 k-mesh, bands at 6 k-points): 18 s on 16 vCPUs (AMD EPYC).", "HSE06 single point, 3 runs (6 k-points, cell with vacuum): from 85 s (48 atoms) to 2.5 min (60 atoms) on 16 vCPUs (AMD EPYC), summing to 5.7 min.", "Together these used 8.4 vCPU-hours.", "These runs were for 3 cuts of its faces together."]}}